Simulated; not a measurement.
{"series": "The ions of MoCpMe(CO)ₙ, in the gas", "what_changes": "the number of CO ligands, n", "about": "These values are gathered from the members' own records, and the series may have further members that aren't given here. A pair of members is compared in the methods that have both. The methods disagree on it if two put it in opposite orders, each by more than any stated margin, and it's otherwise too close to tell if one is within that margin. Signs are counted likewise. A percentage is null where the mean size is within the margin. Agreement between methods doesn't show that they're right.", "quantities": [{"quantity": "the vertical ionisation energy, in eV", "methods_and_checks": ["Single points in PySCF, in a triple-zeta basis with diffuse functions (quadruple zeta for CCSD(T)), on ωB97X-D3(BJ) structures, with a shared spin–orbit shift and, unless the value is vertical, zero-point energy. A member may never have been made. The check that follows covers only the members that are marked as within it. On 24 measured vertical ionisation energies of transition metals' compounds (d⁰ and d¹⁰ halides and oxides, metallocenes and two carbonyls), ωB97M-V is off by a mean of 0.22 eV (2.3%), which passes the limit of 5% that was set beforehand, as do its trends."], "members": [{"member": "MoCpMe", "ωB97M-V": 6.39, "PBE0-D3(BJ)": 6.27, "r²SCAN-D4": 6.27, "B2GP-PLYP-D3(BJ)": 6.39, "CCSD(T)": 6.44}, {"member": "MoCpMe(CO)", "note": "The methods disagree on the spin of MoCpMe(CO): the singlet is lower in B2GP-PLYP-D3(BJ), by up to 0.05 eV. The relaxed MoCpMe(CO) is taken as the triplet in every method.", "ωB97M-V": 7.0, "PBE0-D3(BJ)": 6.97, "r²SCAN-D4": 6.99, "B2GP-PLYP-D3(BJ)": 7.08, "CCSD(T)": 7.06}, {"member": "MoCpMe(CO)3", "ωB97M-V": 7.65, "PBE0-D3(BJ)": 7.75, "r²SCAN-D4": 7.79, "B2GP-PLYP-D3(BJ)": 7.84}], "agreement": {"margin": 0.05, "all methods": {"on_each_member's_sign": {"agree": 3, "disagree": 0}, "on_each_pair's_order": {"agree": 3, "disagree": 0}}, "PBE0-D3(BJ) against ωB97M-V": {"on_each_member's_sign": {"agree": 3, "disagree": 0}, "on_each_pair's_order": {"agree": 3, "disagree": 0}, "mean_difference": -0.0167, "mean_absolute_difference_as_percent_of_the_mean_size": 1.2, "mean_absolute_difference_in_changes_between_members_as_percent_of_their_mean_size": 17.5}, "r²SCAN-D4 against ωB97M-V": {"on_each_member's_sign": {"agree": 3, "disagree": 0}, "on_each_pair's_order": {"agree": 3, "disagree": 0}, "mean_difference": 0.00333, "mean_absolute_difference_as_percent_of_the_mean_size": 1.3, "mean_absolute_difference_in_changes_between_members_as_percent_of_their_mean_size": 20.6}, "B2GP-PLYP-D3(BJ) against ωB97M-V": {"on_each_member's_sign": {"agree": 3, "disagree": 0}, "on_each_pair's_order": {"agree": 3, "disagree": 0}, "mean_difference": 0.09, "mean_absolute_difference_as_percent_of_the_mean_size": 1.3, "mean_absolute_difference_in_changes_between_members_as_percent_of_their_mean_size": 15.1}, "CCSD(T) against ωB97M-V": {"on_each_member's_sign": {"agree": 2, "disagree": 0}, "on_each_pair's_order": {"agree": 1, "disagree": 0}, "mean_difference": 0.055, "mean_absolute_difference_as_percent_of_the_mean_size": 0.8, "mean_absolute_difference_in_changes_between_members_as_percent_of_their_mean_size": 1.6}}}, {"quantity": "the adiabatic ionisation energy, in eV", "methods_and_checks": ["Single points in PySCF, in a triple-zeta basis with diffuse functions (quadruple zeta for CCSD(T)), on ωB97X-D3(BJ) structures, with a shared spin–orbit shift and, unless the value is vertical, zero-point energy. A member may never have been made. Each ion has the lowest form that any start reached. Other isomers weren't searched for, and may lie lower. The check that follows covers only the members that are marked as within it. On 23 measured adiabatic ionisation energies of transition metals' compounds (small oxides, carbonyls, Cp compounds and three monofluorides), ωB97M-V is off by a mean of 0.22 eV (2.9%), which passes the limit of 5% that was set beforehand, as do its trends."], "members": [{"member": "MoCpMe", "ωB97M-V": 6.16, "PBE0-D3(BJ)": 6.06, "r²SCAN-D4": 6.05, "B2GP-PLYP-D3(BJ)": 6.18, "CCSD(T)": 6.24}, {"member": "MoCpMe(CO)", "note": "The methods disagree on the spin of MoCpMe(CO): the singlet is lower in B2GP-PLYP-D3(BJ), by up to 0.05 eV. The relaxed MoCpMe(CO) is taken as the triplet in every method.", "ωB97M-V": 6.21, "PBE0-D3(BJ)": 6.23, "r²SCAN-D4": 6.29, "B2GP-PLYP-D3(BJ)": 6.14, "CCSD(T)": 6.2}, {"member": "MoCpMe(CO)3", "ωB97M-V": 7.21, "PBE0-D3(BJ)": 7.42, "r²SCAN-D4": 7.51, "B2GP-PLYP-D3(BJ)": 7.52}], "agreement": {"margin": 0.05, "all methods": {"on_each_member's_sign": {"agree": 3, "disagree": 0}, "on_each_pair's_order": {"agree": 2, "disagree": 0, "too_close_to_tell": 1}}, "PBE0-D3(BJ) against ωB97M-V": {"on_each_member's_sign": {"agree": 3, "disagree": 0}, "on_each_pair's_order": {"agree": 2, "disagree": 0, "too_close_to_tell": 1}, "mean_difference": 0.0433, "mean_absolute_difference_as_percent_of_the_mean_size": 1.7, "mean_absolute_difference_in_changes_between_members_as_percent_of_their_mean_size": 29.5}, "r²SCAN-D4 against ωB97M-V": {"on_each_member's_sign": {"agree": 3, "disagree": 0}, "on_each_pair's_order": {"agree": 2, "disagree": 0, "too_close_to_tell": 1}, "mean_difference": 0.09, "mean_absolute_difference_as_percent_of_the_mean_size": 2.5, "mean_absolute_difference_in_changes_between_members_as_percent_of_their_mean_size": 39.0}, "B2GP-PLYP-D3(BJ) against ωB97M-V": {"on_each_member's_sign": {"agree": 3, "disagree": 0}, "on_each_pair's_order": {"agree": 2, "disagree": 0, "too_close_to_tell": 1}, "mean_difference": 0.0867, "mean_absolute_difference_as_percent_of_the_mean_size": 2.0, "mean_absolute_difference_in_changes_between_members_as_percent_of_their_mean_size": 36.2}, "CCSD(T) against ωB97M-V": {"on_each_member's_sign": {"agree": 2, "disagree": 0}, "on_each_pair's_order": {"agree": 0, "disagree": 0, "too_close_to_tell": 1}, "mean_difference": 0.035, "mean_absolute_difference_as_percent_of_the_mean_size": 0.7, "mean_absolute_difference_in_changes_between_members_as_percent_of_their_mean_size": null}}}, {"quantity": "the adiabatic electron affinity, in eV", "methods_and_checks": ["Single points in PySCF, in a triple-zeta basis with diffuse functions (quadruple zeta for CCSD(T)), on ωB97X-D3(BJ) structures, with a shared spin–orbit shift and, unless the value is vertical, zero-point energy. A member may never have been made. Each ion has the lowest form that any start reached. Other isomers weren't searched for, and may lie lower. The check that follows covers only the members that are marked as within it. On 36 measured adiabatic electron affinities of transition metals' compounds (mostly oxides and carbonyls, with only two halides), ωB97M-V is off by a mean of 0.20 eV (9.8%), which passes the limit of 12% that was set beforehand, as do its trends."], "members": [{"member": "MoCpMe"}, {"member": "MoCpMe(CO)", "note": "The methods disagree on the spin of MoCpMe(CO): the singlet is lower in B2GP-PLYP-D3(BJ), by up to 0.05 eV. The relaxed MoCpMe(CO) is taken as the triplet in every method. ", "ωB97M-V": 1.18, "PBE0-D3(BJ)": 1.23, "r²SCAN-D4": 1.23, "B2GP-PLYP-D3(BJ)": 1.48, "CCSD(T)": 1.41}, {"member": "MoCpMe(CO)3", "note": "MoCpMe(CO)3⁻ has 1 new C–C contact at a bonding distance (1.54 Å). So this value isn't comparable with an intact ion's.", "ωB97M-V": 0.76, "PBE0-D3(BJ)": 0.96, "r²SCAN-D4": 1.03, "B2GP-PLYP-D3(BJ)": 0.72}]}, {"quantity": "the peak of the total cross section for ionisation by electrons, in Å²", "methods_and_checks": ["The binary-encounter-Bethe (BEB) model, on PySCF's Hartree–Fock orbitals with its threshold moved to DFT's ionisation energy, or on G₀W₀'s levels from ωB97X-D3(BJ). Both have core potentials beyond Ne. On 1 measured peak cross section of a transition metal's compound, BEB on Hartree–Fock's levels is off by 0.30 Å² (2.0%), but that is too few to judge."], "members": [{"member": "MoCpMe", "BEB on Hartree–Fock's levels": 19.9, "BEB on G₀W₀'s levels": 23.2}, {"member": "MoCpMe(CO)", "note": "The methods disagree on the spin of MoCpMe(CO): the singlet is lower in B2GP-PLYP-D3(BJ), by up to 0.05 eV. The relaxed MoCpMe(CO) is taken as the triplet in every method.", "BEB on Hartree–Fock's levels": 21.1, "BEB on G₀W₀'s levels": 25.1}, {"member": "MoCpMe(CO)3", "BEB on Hartree–Fock's levels": 25.9, "BEB on G₀W₀'s levels": 30.2}], "agreement": {"BEB on G₀W₀'s levels against BEB on Hartree–Fock's levels": {"on_each_member's_sign": {"agree": 3, "disagree": 0}, "on_each_pair's_order": {"agree": 3, "disagree": 0}, "mean_difference": 3.87, "mean_absolute_difference_as_percent_of_the_mean_size": 17.3, "mean_absolute_difference_in_changes_between_members_as_percent_of_their_mean_size": 16.7}}}, {"quantity": "the mean static electronic polarisability, in Å³", "methods_and_checks": ["ωB97M-V without its VV10 term, in PySCF, with all electrons in x2c-TZVPPall and diffuse functions. The polarisability is the electronic part alone, from the dipole in small static fields. The check that follows covers only the members that are marked as within it. On 16 measured polarisabilities (of hydrides, halides, three metallocenes and OsO4), ωB97M-V is off by a mean of 0.31 Å³ (3.6%), which passes the limit of 6% that was set beforehand, as do its trends."], "members": [{"member": "MoCpMe", "ωB97M-V": 16.2}, {"member": "MoCpMe(CO)", "note": "The methods disagree on the spin of MoCpMe(CO): the singlet is lower in B2GP-PLYP-D3(BJ), by up to 0.05 eV. The relaxed MoCpMe(CO) is taken as the triplet in every method.", "ωB97M-V": 18.4}, {"member": "MoCpMe(CO)3", "ωB97M-V": 22.3}]}]}